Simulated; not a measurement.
{"formula": "YZn2Ge2", "space_group": "Cmcm", "property": "Bader charges", "method": {"name": "r²SCAN, with Bader's analysis of the density", "program": "our DFT code", "known_error": "In our tests on over 100 crystals, our DFT code's and VASP's mean charges of an element differed by 0.01 e in the median, and by about 0.3 e at most, in perchlorates, where our DFT code's match a calculation with all the electrons."}, "notes": ["Sites are numbered by element in the order of the structure's list, and are given only where an element's atoms differ by 0.05 e or more.", "A Bader charge is not an oxidation state: in a salt it's usually smaller, and in an alloy it also counts how the atoms share the space.", "Our own script averages the atoms' charges, and gives any maximum of the density on a bond between two like atoms of a non-metal or metalloid to those atoms.", "Electrons between the atoms, as in an electride, count as an atom's unless the density has a maximum there."], "values": {"mean_charges_e": {"Y": 1.62, "Zn": 0.0, "Ge": -0.81}, "charges_of_unlike_sites_e": {"Zn1": 0.04, "Zn2": -0.04, "Ge1": -0.96, "Ge2": -0.67}, "mean_basin_volumes_Å3": {"Y": 15.5, "Zn": 14.7, "Ge": 23.5}}, "structure": {"cell": {"a": 3.975, "b": 23.236, "c": 3.976}, "sites": [["Y", "4c", 0, 0.1495, 0.25], ["Zn", "4c", 0, 0.5398, 0.25], ["Zn", "4c", 0, 0.9622, 0.25], ["Ge", "4c", 0, 0.3893, 0.25], ["Ge", "4c", 0, 0.7505, 0.25]], "relaxed_in": "r²SCAN", "starting_structure": "a calculated one from the Alexandria database"}, "ground_state": {"method": "r²SCAN", "program": "our DFT code", "energy_above_hull_meV_per_atom": 82, "magnetic_order": "none"}, "run_times": {"this_property": ["Our DFT code, r²SCAN single point with Bader charges (10 atoms, 560 k-points): 75 s on 4 vCPUs (Intel Xeon)."]}}